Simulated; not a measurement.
{"formula": "TiAl", "space_group": "Pmma", "property": "phonon-limited electrical resistivity", "method": {"name": "An attempt at harmonic phonons and their coupling to each spin's electrons by linear response in PBEsol, without spin–orbit coupling", "program": "dft", "known_error": "It leaves out magnons and disorder of the spins, and in our tests it gave 0.24 to 0.79 times the measured resistivities of seven magnets that are ordered at 300 K, and Fe's current a polarisation of 21%, against 77% measured in a film (arXiv:2412.20531)."}, "notes": ["It's in PBEsol since we don't run r²SCAN's linear response on magnets.", "The remaining notes are on the crystal's structure and ground state.", "r²SCAN can give a metal moments that are too large, or that the real one lacks, and can choose the wrong order."], "caution": "The crystal's structure or ground state is in some doubt; see the notes after the results.", "values": {"resistivity_300K_microohm_cm": null}, "structure": {"cell": {"a": 4.564, "b": 2.884, "c": 4.914}, "sites": [["Ti", "2e", 0.25, 0, 0.162], ["Al", "2f", 0.25, 0.5, 0.659]], "relaxed_in": "r²SCAN", "starting_structure": "a calculated one from the Open Quantum Materials Database"}, "ground_state": {"method": "r²SCAN", "program": "dft", "energy_above_hull_meV_per_atom": 27, "magnetic_order": "antiferromagnetic"}, "notes_on_the_results": {"notes": ["No value is given. PBEsol loses its moments, so the response would be of another state than the ground state's. Either state may be the real one.", "The remaining notes are on the crystal's structure and ground state.", "The crystal lies 27 meV per atom above another structure of this formula, one from the Materials Project in space group P4/mmm."]}, "run_times": {"this_property": ["PBEsol single point, 3 runs (8 atoms): from 9 s (72 k-points, spin-polarised) to 33 s (756 k-points, spin-polarised) on 4 vCPUs (Intel Xeon), summing to 60 s.", "PBEsol relaxation (8 atoms, 300 k-points, 6 steps): 22 s on 4 vCPUs (Intel Xeon).", "Together these used 5.5 vCPU-minutes."]}}